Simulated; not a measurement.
{"material": "amorphous As₄₅Te₅₅", "family": "selector and phase-change alloys", "design": {"base": "Te", "second": "As", "second_percent": 45, "third": null, "third_percent": 0, "fourth": null, "fourth_percent": 0}, "nominal_atomic_percent": {"As": 45.0, "Te": 55.0}, "method": "One cell of this glass. A learned potential (a NEP) made a melt of about 100 atoms at 1400 K. The DFT code then cooled it on r²SCAN+rVV10's own forces, from 1200 to 300 K at 14 K/ps under 0.3 GPa, at Γ, with large-core PAW datasets, a cutoff of 300 eV, a smearing of 0.15 eV, steps of 12 fs and a loose convergence of the electrons. It then relaxed the atoms and the volume at 0 K, with its usual datasets. One cell's values scatter about the glass's. The load was chosen to bring six trial glasses near their measured densities when a learned potential cooled them. So fast a quench leaves more disorder than a real glass has, and the composition may really crystallise or unmix. The DFT code calculated the cells in r²SCAN+rVV10 at Γ, without spin. A cell counts as relaxed if no force is over 0.15 eV/Å. A learned potential proposes how the ions follow a strain or a field, and directions in which it slides are pinned. That can leave one cell's modulus a fifth too high. The moduli are Voigt's averages, an upper bound. Neighbours are counted within 0.4 Å of the sum of their covalent radii but not across four-membered rings, and their means are over the atoms. The mean bond length averages each kind of bond's median. The formation energy is from the elements' crystals, in the same build and at the same cutoff but on their own k-meshes, with no correction. The electrons' responses are plain r²SCAN's. ε∞ and the Born charges are by perturbation theory, on a shifted 2×2×2 mesh. The spectrum is the DFT code's, of independent electrons on a 2×2×2 mesh, with the empty bands raised by HSE06's shift. Tauc's line is fitted where α is 100,000 to 400,000 per cm. The index is at 1550 nm, from that spectrum alone. The index leaves out the defects' absorption, below the Tauc gap or under 0.25 eV in r²SCAN. From that cut up to the foot of the range of Tauc's fit, or to 0.2 eV above the cut if that is higher, ε₂ is capped by a curve of Tauc's form, (1 − cut/E)², which is scaled to meet the spectrum there, so that ε₂ falls to zero with no step. That shape is a choice. The cut, and the share of ε₂ that the cap keeps, are the whole glass's. A nearly gapless cell's index can be a fifth from the others'. The gap between a cell's HSE06 levels is left out where its gap at Γ in r²SCAN+rVV10 is under 0.25 eV, as such a cell may have a lower state with spin.", "check_against_measurements": "None of these values has been checked against measurements.", "atoms_in_the_cell": {"As": 44, "Te": 54}, "density_g_per_cm3": 5.347, "youngs_modulus_gpa": null, "mean_coordination": 2.51, "mean_bond_length_angstrom": 2.643, "formation_energy_ev_per_atom": 0.112, "refractive_index": 4.075, "tauc_gap_ev": 0.846, "bulk_modulus_gpa": null, "shear_modulus_gpa": null, "hse06_gap_between_levels_at_gamma_ev": null, "failures": ["It gave no response to a field. Its gap in r²SCAN is under 0.25 eV, at Γ or on a 2×2×2 mesh, which is too narrow for a response to a field."], "structure_relaxed_by_dft": {"cubic_cell_side_angstrom": 14.68, "positions_angstrom": {"As": [[1.719, 11.458, 14.254], [11.033, 9.237, 0.39], [12.538, 13.978, 8.01], [9.562, 1.872, 8.72], [4.035, 7.052, 11.408], [4.508, 1.133, 2.994], [7.382, 0.011, 5.074], [11.986, 4.264, 0.688], [9.718, 1.978, 0.399], [1.117, 5.99, 9.831], [0.765, 1.041, 8.207], [1.557, 10.051, 2.99], [0.834, 4.325, 11.656], [9.825, 6.833, 2.881], [8.193, 11.416, 0.359], [10.363, 7.305, 6.444], [10.476, 0.299, 6.995], [5.823, 5.422, 11.957], [11.821, 11.647, 8.424], [8.576, 2.345, 12.884], [6.808, 8.081, 2.017], [7.149, 1.966, 8.073], [8.283, 8.444, 4.003], [11.535, 0.838, 13.858], [2.681, 2.69, 11.315], [4.528, 9.64, 7.349], [12.556, 8.625, 6.293], [7.134, 4.446, 8.624], [6.238, 7.785, 7.696], [4.654, 10.859, 9.559], [9.813, 3.535, 6.87], [12.475, 3.028, 13.225], [13.276, 11.811, 2.021], [13.572, 2.989, 2.178], [14.232, 13.827, 3.214], [11.801, 7.538, 13.429], [6.297, 2.237, 1.658], [10.679, 5.553, 4.764], [11.186, 13.149, 1.891], [4.096, 14.253, 6.92], [5.717, 5.531, 14.421], [11.849, 14.067, 4.082], [11.789, 2.232, 6.14], [2.647, 8.257, 8.081]], "Te": [[10.474, 3.801, 11.709], [8.254, 4.746, 2.559], [13.513, 9.117, 12.108], [2.349, 5.937, 13.12], [3.295, 4.091, 2.909], [6.89, 9.246, 10.955], [1.345, 9.039, 0.588], [1.932, 7.437, 5.667], [13.699, 0.777, 0.711], [13.882, 12.192, 14.135], [6.635, 6.77, 5.283], [8.336, 5.331, 14.495], [10.431, 11.295, 13.503], [9.324, 11.514, 2.767], [0.275, 12.573, 5.525], [13.506, 2.599, 9.225], [0.751, 10.047, 7.627], [5.775, 13.409, 3.421], [14.571, 4.996, 7.724], [1.85, 4.136, 5.41], [8.038, 6.69, 11.354], [10.789, 5.519, 8.304], [13.549, 6.32, 0.265], [13.015, 8.394, 3.726], [8.981, 14.614, 11.778], [7.827, 0.21, 0.946], [10.936, 1.813, 3.637], [3.725, 8.753, 3.834], [5.512, 10.293, 1.77], [2.898, 2.491, 8.724], [5.701, 2.071, 5.165], [3.352, 13.173, 9.182], [5.003, 12.832, 13.24], [12.579, 0.029, 10.504], [3.085, 0.001, 14.096], [6.328, 14.024, 11.133], [8.402, 8.805, 14.639], [2.64, 10.071, 11.186], [6.334, 2.779, 10.431], [13.251, 5.712, 4.218], [13.457, 7.189, 10.114], [0.339, 11.321, 10.067], [9.364, 12.226, 9.115], [0.955, 1.394, 5.596], [4.799, 5.515, 7.971], [11.383, 10.931, 5.918], [3.116, 12.43, 5.196], [6.515, 13.274, 7.147], [4.998, 2.954, 14.195], [1.344, 0.515, 11.999], [8.521, 9.652, 8.508], [2.425, 12.392, 1.983], [4.857, 8.811, 13.216], [1.419, 3.077, 1.098]]}}, "notes_on_the_results": {"why_null": "Values of hse06_gap_between_levels_at_gamma_ev that aren't known to be sound are left out. Values of youngs_modulus_gpa, bulk_modulus_gpa and shear_modulus_gpa that aren't known to be sound are left out."}, "run_times": ["melt and quench on a learned NEP in LAMMPS, and an anneal on PET-MAD-S 1.6, of which only 4 hot melts are used here, 6 runs (98 to 102 atoms): 725 to 747 s each on 4 vCPUs (Intel Xeon).", "r²SCAN+rVV10 dynamics in the DFT code, for one of a quench's four stages, 16 runs (98 to 102 atoms): 152 to 205 s each on one H100.", "r²SCAN+rVV10 relaxation, 4 runs (98 to 102 atoms): 85 to 304 s each on 8 vCPUs (AMD EPYC, Intel Xeon).", "r²SCAN optical spectrum and HSE06 levels in the DFT code, 4 runs (98 to 102 atoms): 131 to 187 s each on 16 vCPUs (AMD EPYC).", "r²SCAN+rVV10 elastic constants in the DFT code, with the ions' moves proposed by the learned potential PET-MAD-S 1.6, 4 runs (98 to 102 atoms): 182 to 337 s each on 16 vCPUs (AMD EPYC, Intel Xeon).", "r²SCAN response to a field in the DFT code, 3 runs (98 to 102 atoms): 24 to 36 s each on one H100.", "r²SCAN+rVV10 force constants in the DFT code, along moves proposed by the learned potential PET-MAD-S 1.6, 3 runs (98 to 102 atoms): 164 to 203 s each on 16 vCPUs (AMD EPYC, Intel Xeon)."]}